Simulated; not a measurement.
{"formula": "K3PaPu2Te6", "space_group": "C2/m", "property": "band gap", "method": {"name": "HSE06, without phonons or spin–orbit coupling", "program": "dft", "known_error": "We have no test on such magnets, and in our tests on four magnetic dioxides of actinides HSE06 missed the measured gap by 0.3 eV on average."}, "notes": ["The least direct gap is taken within one spin.", "HSE06 with spin–orbit coupling isn't set up here for magnets.", "Spin–orbit coupling, which is left out, splits a partly filled f shell, and may change this gap markedly.", "Coordinates of k are in the reciprocal axes of the conventional cell.", "The remaining notes are on the crystal's structure and ground state.", "Few compounds of Pa have been made, so a missing competing phase is likelier than usual.", "A partly filled 5f shell has several states in r²SCAN, and a calculation can end in one that is up to 0.1 eV per atom above the lowest, with another gap and another ranking of the magnetic orders. In our tests, r²SCAN's volumes for metals with moments on uranium, plutonium or americium ran from 6% too small to 15% too large.", "DFT can miss strong correlation in the 5f bands of protactinium and plutonium, so the real states at the Fermi level may be quite different.", "r²SCAN+rVV10 can give a metal moments that are too large, or that the real one lacks, and can choose the wrong order."], "caution": "Some of these results are doubtful; see the notes after them.", "structure": {"cell": {"a": 7.923, "b": 13.758, "c": 8.493, "beta": 108.22}, "sites": [["K", "2a", 0, 0, 0], ["K", "4g", 0, 0.3311, 0], ["Pa", "2d", 0, 0.5, 0.5], ["Pu", "4h", 0, 0.1668, 0.5], ["Te", "4i", 0.246, 0, 0.7159], ["Te", "8j", 0.2347, 0.3372, 0.7158]], "relaxed_in": "r²SCAN+rVV10", "starting_structure": "a calculated one from the Alexandria database"}, "values": {"band_gap_eV": 0.43, "gap_type": "indirect, but nearly direct", "valence_top_at": "Γ", "conduction_bottom_at": "zone-boundary point k = (0.5, 0.5, −0.5)", "least_direct_gap_eV": 0.46, "least_direct_gap_at": "zone-boundary point k = (0, 1, 0)", "band_gap_with_spin_orbit_eV": null}, "ground_state": {"method": "r²SCAN+rVV10", "program": "dft", "energy_above_hull_meV_per_atom": 0, "band_gap_eV": 0.0, "band_gap_with_spin_orbit_eV": 0.0, "magnetic_order": "ferromagnetic", "kind_of_order_is_decided_in_this_method": false}, "notes_on_the_results": {"notes": ["Both edges belong to the majority spin.", "HSE06's state is the lower of two that were found with the d or f orbitals filled differently, by 5 meV per atom.", "The remaining notes are on the crystal's structure and ground state.", "The ground state's moments on protactinium and plutonium are the spins alone, without the orbital moments that spin–orbit coupling brings. The real moments on protactinium and plutonium, and their order, may be quite different, and in many such metals they vanish.", "The magnetic order is undecided, since the lowest states are too close to rank with confidence."]}, "run_times": {"this_property": ["r²SCAN+rVV10 single point, 2 runs (spin-polarised): 15 min (48 atoms, 30 k-points, light settings) and 21 min (12 atoms, 192 k-points) on 16 vCPUs (Intel Xeon).", "r²SCAN+rVV10 single point, 3 runs (48 atoms, 30 k-points, spin-polarised, light settings): 5.7 min to 3.1 h each on 32 vCPUs (AMD EPYC), summing to 4.3 h.", "r²SCAN+rVV10 relaxation, with its SCF unconverged, 2 runs (48 atoms, spin-polarised): 26 min (24 k-points) and 95 min (60 k-points) on 16 vCPUs (Intel Xeon).", "r²SCAN+rVV10 relaxation, 2 runs (48 atoms, spin-polarised): 2.0 h (60 k-points, 2 steps) and 2.2 h (24 k-points, 6 steps) on 32 vCPUs.", "r²SCAN+rVV10 single point, with its SCF unconverged, 3 runs (spin-polarised): from 8.9 min (12 atoms, 192 k-points) to 47 min (48 atoms, 30 k-points, light settings) on 16 vCPUs (Intel Xeon), summing to 78 min.", "r²SCAN+rVV10 single point with band energies, 3 runs (12 atoms, 192 k-points, spin-polarised): from 4.8 min (bands at 160 k-points) to 6.7 min (bands at 25 k-points) on 16 vCPUs, summing to 18 min.", "HSE06 single point with band energies, 3 runs (12 atoms, 36 k-points, spin-polarised): from 44 min to 61 min (both of those: bands at 10 k-points) on 32 vCPUs (Intel Xeon), summing to 2.6 h.", "PBEsol+U single point, 2 runs (12 atoms, 8 k-points, spin-polarised): 56 s to 3.6 min each on 4 vCPUs (Intel Xeon).", "PBEsol+U search for the lowest filling of the orbitals (12 atoms, 8 k-points, spin-polarised, light settings): 8.9 min on 4 vCPUs (Intel Xeon).", "r²SCAN+rVV10 single point with density of states (12 atoms, 45 k-points, 360-point k-mesh for the density of states, spin-polarised): 4.7 min on 16 vCPUs (Intel Xeon).", "r²SCAN+rVV10+SOC single point with density of states (12 atoms, 45 k-points, 360-point k-mesh for the density of states): 17 min on 16 vCPUs (Intel Xeon).", "Together these used 430 vCPU-hours."]}}